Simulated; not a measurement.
{"formula": "Sc4CoCu2", "space_group": "Cmmm", "property": "magnetic ordering temperature, exchange couplings and magnons", "method": {"name": "r²SCAN linear response, with a classical Monte Carlo", "program": "The DFT code and UppASD 6.0.2"}, "notes": ["The spins are turned slightly, with all the electrons free to relax, and the energy is mapped on E = −Σ J e·e over pairs of unit vectors, so a positive J favours parallel spins.", "The Curie–Weiss temperature is much rougher than an ordering temperature, and can have the wrong sign where couplings compete.", "A coupling's neighbours are the number of such pairs that an atom of its first site has, on average.", "The remaining notes are on the crystal's structure and ground state.", "r²SCAN puts the magnetic metals Cr, Fe and Co too low in energy beside many of their compounds, so one that has been made can seem unstable, most of all where that element is among its competing phases.", "r²SCAN can give a metal moments that are too large, or that the real one lacks, and can choose the wrong order."], "caution": "Some of these results are doubtful; see the notes after them.", "values": {"neel_temperature_K": 259, "mean_field_temperature_K": 290, "curie_weiss_temperature_K": 159, "model_keeps_the_order": true, "magnon_bandwidth_meV": 194, "fastest_magnon_speed_km_per_s": 52, "mean_spins_by_hirshfeld_partitioning_μB": {"Co": 1.05}, "chief_couplings": [{"pair": "Co–Co", "distance_Å": 4.43, "neighbours": 2, "spins": "opposed", "J_meV": 2.23}, {"pair": "Co–Co", "distance_Å": 5.55, "neighbours": 4, "spins": "opposed", "J_meV": -1.31}, {"pair": "Co–Co", "distance_Å": 6.43, "neighbours": 2, "spins": "parallel", "J_meV": 5.06}, {"pair": "Co–Co", "distance_Å": 7.1, "neighbours": 8, "spins": "parallel", "J_meV": 4.93}, {"pair": "Co–Co", "distance_Å": 7.8, "neighbours": 4, "spins": "opposed", "J_meV": -1.34}, {"pair": "Co–Co", "distance_Å": 8.85, "neighbours": 2, "spins": "parallel", "J_meV": 1.92}]}, "structure": {"cell": {"a": 6.426, "b": 9.056, "c": 4.426}, "sites": [["Sc", "4e", 0.25, 0.25, 0], ["Sc", "4h", 0.2506, 0, 0.5], ["Co", "2a", 0, 0, 0], ["Cu", "4j", 0, 0.2333, 0.5]], "relaxed_in": "r²SCAN", "starting_structure": "a calculated one from the Alexandria database"}, "ground_state": {"method": "r²SCAN", "program": "dft", "energy_above_hull_meV_per_atom": 91, "magnetic_order": "antiferromagnetic"}, "notes_on_the_results": {"notes": ["In this calculation it is a metal. The spins of Co are given the atoms' own moments, by Hirshfeld's partitioning, since the DFT code's figure for the moment that turns with each is much smaller, or of the other sign. The magnons depend on that choice, and are rough.", "All of one atom's couplings add up to: Co +75.0 meV. In such a sum each counts as positive where it favours this order. The model fades them out between 12 and 24 Å, and each sum is of the faded ones, though the chief couplings are given whole. In the model, parallel spins lie 17 meV per spin above this order, with the structure held.", "In the model this order is stable against every small turn, so no spiral, canting or other order lies lower.", "Moments this small change their size as they turn, which the model leaves out, so the temperatures may be wrong by a factor of two or more.", "The magnons are from linear spin-wave theory without anisotropy. The higher magnons would be broadened by the electrons' spin flips. The model holds these small moments at a fixed size, so its magnons may be far off.", "The response is on a k-mesh of 360 points, with a smearing of 0.1 eV.", "A metal's distant couplings converge slowly. In our test on 142 metals of up to 16 atoms, by the force theorem, a k-mesh 1.5 times as fine, with the couplings faded out by 36 Å, changed the mean-field temperature by a median 1%. It changed those stiffnesses and magnon speeds that we would give as values by a median 3%, and one in ten by over 14%, and it reversed the order's stability against small turns in 9 of the metals."]}, "run_times": {"this_property": ["r²SCAN single point (14 atoms, 72 k-points, spin-polarised, light settings): 11 s on 4 vCPUs (AMD EPYC).", "r²SCAN single point with exchange couplings (14 atoms, 360 k-points, spin-polarised): 8.6 min on 16 vCPUs (Intel Xeon).", "UppASD, classical Heisenberg Monte Carlo temperature scan with the model's ground state and spin waves (2 spins and 456 couplings per cell, supercells of some thousands of spins): 3.3 min on 2 vCPUs (AMD EPYC).", "Together these used 2.4 vCPU-hours."]}}